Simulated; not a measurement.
{"material": "amorphous In₈₄Sn₁₁Al₅ oxide", "family": "amorphous oxide semiconductors", "design": {"base": "In", "second": "Sn", "second_percent": 11, "third": "Al", "third_percent": 5, "fourth": null, "fourth_percent": 0}, "nominal_atomic_percent": {"Al": 1.96, "In": 32.88, "O": 60.86, "Sn": 4.31}, "method": "One cell of this glass, which learned potentials quenched from the melt and DFT then relaxed. One cell's values scatter about the glass's. Springs kept the hot anions from pairing. So fast a quench leaves more disorder than a real glass has, and the composition may really crystallise or unmix. VASP then calculated the cells in r²SCAN+rVV10 at one k-point, without spin. A cell counts as relaxed if no force is over 0.15 eV/Å. A learned potential proposes how the ions follow a strain or a field, and directions in which it slides are pinned. That can leave one cell's modulus a fifth too high. The moduli are Voigt's averages, an upper bound. Neighbours are counted within 1.32 times the cation's usual distance to its three nearest anions, and their means are over the cations. The mean bond length averages each kind of bond's median. The formation energy is from the elements' crystals and molecules, whose runs had their own cutoff and k-meshes, with no correction. The electrons' responses are plain r²SCAN's. ε∞ is from our DFT code, by perturbation theory on a 3×3×3 mesh, with the cells as VASP had relaxed them. The ions' part of κ is VASP's, with Born charges from a finite field at one k-point. The spectrum is VASP's, of independent electrons on a 3×3×3 mesh, with the empty bands raised by HSE06's shift. Tauc's line is fitted where α is 30,000 to 200,000 per cm, and no gap is given where it ends well below the cells' lowest transitions. The index is at 633 nm, from our DFT code's ε∞, with that spectrum's dispersion.", "check_against_measurements": {"summary": "Against measurements on dense films and bulk glasses of oxides and oxynitrides, this method's mean error, and its root-mean-square error in a change, were: density 1% low and 5% (45 cases); Young's modulus 18% low and 21% (29 cases); index 1% high and 3% (34 cases); dielectric constant κ 3% low and 37% (76 cases); Tauc gap 13% low and 23% (31 cases, and 1 with no value). Over amorphous materials of all sorts, they were 1% high and 2% for 50 bond lengths, and 1% high and 13% for 53 coordination numbers. No formation energy or thermal conductivity was compared. Those cases had ε∞ from VASP's finite field at one k-point, so the index and κ with our DFT code's ε∞ haven't been compared with measurements.", "properties": {"density": {"bar": "met", "least_change_taken_as_resolved": "12%"}, "Young's modulus": {"bar": "missed, with an error in a change of 21% (23% among films), against a bar of 11% and 64% for predicting no change", "least_change_taken_as_resolved": "26%"}, "refractive index": {"bar": "missed, with an error in a change of 4.1% among films, against a bar of 3.5% and 19% for predicting no change", "least_change_taken_as_resolved": "7%"}, "dielectric constant κ": {"bar": "missed, with an error in a change of 37% (45% among films), against a bar of 15% and 90% for predicting no change", "least_change_taken_as_resolved": "57%"}, "mean bond length": {"bar": "missed, with an error in a change of 2.7% among films, against a bar of 2% and 22% for predicting no change", "least_change_taken_as_resolved": "4%"}, "mean coordination number": {"bar": "missed, with an error in a change of 13% (15% among films), against a bar of 10% and 69% for predicting no change", "least_change_taken_as_resolved": "17%"}}}, "atoms_in_the_cell": {"Al": 2, "In": 32, "O": 59, "Sn": 4}, "density_g_per_cm3": 6.72, "youngs_modulus_gpa": 111.465, "mean_coordination": 5.605, "mean_bond_length_angstrom": 2.137, "formation_energy_ev_per_atom": -1.852, "static_dielectric_constant": 15.896, "refractive_index": 2.175, "bulk_modulus_gpa": 102.12, "shear_modulus_gpa": 42.283, "electronic_dielectric_constant": 4.442, "hse06_gap_between_levels_at_gamma_ev": 2.171, "failures": [], "structure_from_the_learned_potential": {"cubic_cell_side_angstrom": 10.856, "positions_angstrom": {"Al": [[7.843, 6.212, 0.047], [8.91, 1.498, 7.222]], "In": [[8.923, 8.307, 5.016], [5.167, 8.719, 3.874], [4.273, 6.698, 7.11], [4.516, 2.875, 3.967], [1.545, 5.397, 9.972], [0.34, 3.226, 2.704], [6.478, 3.481, 6.689], [2.529, 0.275, 3.106], [2.824, 9.6, 9.013], [8.428, 8.859, 2.025], [10.191, 8.051, 10.059], [5.593, 0.898, 1.396], [8.411, 0.458, 10.445], [9.654, 3.632, 10.391], [10.053, 0.737, 4.046], [3.084, 3.511, 1.116], [6.861, 0.603, 4.412], [0.331, 10.023, 7.064], [9.561, 4.335, 5.555], [6.527, 10.051, 7.487], [5.873, 8.537, 10.242], [0.73, 10.79, 0.487], [7.661, 6.929, 7.7], [6.481, 3.409, 10.166], [4.056, 1.859, 9.022], [10.694, 6.343, 2.172], [5.231, 5.687, 1.534], [6.663, 5.998, 4.715], [0.963, 6.531, 7.147], [3.758, 0.017, 6.047], [1.325, 8.442, 4.489], [3.195, 5.778, 4.157]], "O": [[8.557, 0.944, 5.617], [4.897, 7.063, 5.127], [3.109, 5.723, 0.662], [6.145, 6.646, 0.006], [10.605, 1.114, 7.574], [3.79, 8.661, 10.533], [2.299, 0.635, 9.879], [10.787, 8.152, 6.205], [0.798, 1.129, 2.31], [8.049, 4.852, 9.776], [4.438, 7.531, 2.279], [9.681, 9.842, 0.501], [10.764, 6.421, 8.904], [2.402, 6.986, 5.699], [2.025, 9.615, 1.654], [0.626, 10.42, 4.915], [0.655, 4.691, 6.204], [5.597, 1.969, 5.571], [9.811, 4.782, 3.375], [6.981, 9.912, 0.535], [6.461, 2.201, 2.9], [8.532, 3.222, 7.157], [0.924, 7.237, 0.427], [3.763, 1.727, 2.157], [9.306, 2.179, 2.681], [7.438, 5.084, 1.589], [5.666, 8.147, 8.159], [2.388, 9.622, 7.033], [5.106, 3.759, 0.782], [7.211, 7.771, 3.63], [0.608, 9.505, 9.197], [0.15, 2.584, 4.827], [5.633, 1.336, 10.315], [5.696, 10.052, 5.587], [0.222, 3.835, 8.917], [9.078, 7.102, 0.983], [10.207, 8.055, 3.368], [2.935, 1.543, 4.823], [8.49, 10.196, 3.612], [1.816, 6.932, 2.998], [5.084, 4.905, 3.487], [8.063, 2.423, 0.267], [2.709, 6.396, 8.413], [6.163, 5.588, 6.907], [2.326, 3.943, 3.05], [0.203, 4.478, 0.897], [7.897, 0.589, 8.398], [8.126, 7.615, 9.574], [5.559, 10.528, 2.988], [2.4, 2.074, 7.47], [3.508, 4.169, 5.546], [4.572, 0.017, 8.054], [8.596, 6.28, 5.873], [7.533, 4.064, 4.673], [2.548, 3.236, 10.005], [8.123, 8.858, 6.854], [3.201, 9.565, 4.308], [5.395, 3.326, 8.422], [10.48, 1.505, 10.369]], "Sn": [[7.946, 3.579, 2.725], [1.033, 2.034, 8.974], [2.719, 7.729, 1.232], [1.858, 3.075, 5.801]]}}, "structure_relaxed_by_dft": {"cubic_cell_side_angstrom": 10.834, "positions_angstrom": {"Al": [[7.823, 6.218, 0.05], [8.899, 1.492, 7.223]], "In": [[8.905, 8.275, 5.013], [5.156, 8.697, 3.877], [4.27, 6.692, 7.112], [4.512, 2.857, 3.947], [1.539, 5.397, 9.947], [0.337, 3.212, 2.687], [6.461, 3.464, 6.667], [2.532, 0.266, 3.092], [2.82, 9.563, 8.994], [8.412, 8.846, 2.021], [10.163, 8.054, 10.041], [5.571, 0.887, 1.384], [8.387, 0.486, 10.446], [9.631, 3.661, 10.329], [10.029, 0.725, 4.041], [3.07, 3.51, 1.113], [6.845, 0.594, 4.402], [0.328, 10.007, 7.05], [9.543, 4.307, 5.533], [6.525, 10.009, 7.474], [5.86, 8.536, 10.222], [0.727, 10.781, 0.479], [7.683, 6.869, 7.715], [6.459, 3.43, 10.139], [4.055, 1.84, 9.0], [10.678, 6.331, 2.17], [5.211, 5.679, 1.532], [6.653, 5.974, 4.71], [0.943, 6.515, 7.132], [3.757, 0.018, 6.038], [1.324, 8.424, 4.484], [3.192, 5.764, 4.164]], "O": [[8.537, 0.927, 5.623], [4.888, 7.041, 5.128], [3.106, 5.712, 0.657], [6.125, 6.649, 0.018], [10.6, 1.125, 7.558], [3.782, 8.653, 10.53], [2.301, 0.629, 9.859], [10.758, 8.14, 6.193], [0.804, 1.132, 2.296], [8.022, 4.887, 9.714], [4.431, 7.52, 2.278], [9.659, 9.84, 0.509], [10.696, 6.415, 8.878], [2.396, 6.97, 5.7], [2.002, 9.589, 1.655], [0.631, 10.405, 4.909], [0.665, 4.686, 6.165], [5.58, 1.945, 5.561], [9.791, 4.767, 3.357], [6.964, 9.908, 0.553], [6.446, 2.181, 2.883], [8.516, 3.215, 7.164], [0.922, 7.225, 0.412], [3.745, 1.723, 2.132], [9.281, 2.154, 2.675], [7.425, 5.072, 1.559], [5.644, 8.117, 8.152], [2.383, 9.603, 7.016], [5.097, 3.747, 0.789], [7.199, 7.741, 3.617], [0.601, 9.496, 9.177], [0.144, 2.572, 4.815], [5.647, 1.337, 10.282], [5.692, 10.016, 5.579], [0.235, 3.849, 8.868], [9.065, 7.089, 0.981], [10.193, 8.044, 3.359], [2.93, 1.536, 4.804], [8.463, 10.172, 3.612], [1.815, 6.91, 2.993], [5.077, 4.887, 3.48], [8.05, 2.466, 0.283], [2.692, 6.404, 8.411], [6.158, 5.568, 6.906], [2.318, 3.94, 3.055], [0.203, 4.472, 0.88], [7.902, 0.568, 8.395], [8.09, 7.641, 9.574], [5.514, 10.511, 2.987], [2.403, 2.061, 7.446], [3.519, 4.154, 5.548], [4.579, 10.833, 8.047], [8.595, 6.245, 5.864], [7.516, 4.031, 4.65], [2.549, 3.234, 9.979], [8.106, 8.805, 6.855], [3.19, 9.537, 4.304], [5.376, 3.319, 8.398], [10.454, 1.53, 10.343]], "Sn": [[7.924, 3.557, 2.687], [1.04, 2.043, 8.957], [2.71, 7.714, 1.236], [1.862, 3.065, 5.777]]}}, "run_times": ["r²SCAN response to a field in our DFT code, 4 runs (97 to 100 atoms): 26 to 36 s each on one H100."]}